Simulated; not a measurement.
{"formula": "Tl2Ba4Cu2HgO10", "space_group": "I4/mmm", "property": "orbital make-up of the electronic states", "method": {"name": "r²SCAN+U (U = 3 eV on Cu), with Löwdin's projections of the states", "program": "our DFT code", "known_error": "In our tests on eleven compounds of Cr to Ni, VASP's U, which acts on other orbitals than our DFT code's, gave the d states 1 to 9 points more of the valence edge, in one made the lowest empty state another band's, and moved the d states' centre up by up to 0.4 eV and the anion's p down by up to 0.6 in the five where those were compared, while another choice of orbitals often changes a share by 10 to 60% of itself."}, "notes": ["Our DFT code projects the states on free atoms' orbitals, made orthogonal by Löwdin's method, and our own script averages over energy, so counts and shares are approximate.", "A shell's centre is the mean energy of the middle 80% of its filled states, over all its element's atoms, and its marks are the means around their 10% and 90% points. Its count includes its share of the bonds, so a formally empty shell has one too.", "What a shell has below the lowest energy that is counted, as in the 2s bands of N, O and F, is left out, so its count can be short.", "The U lowers the filled states of the shell that it acts on and raises the empty ones, so these figures depend on its size.", "The shares of the highest filled and the lowest empty state are means over any states that are degenerate with them. Those within 0.3 eV can differ, since a flatter band nearby can outweigh that state.", "The rest of the states lies in shells that aren't named, such as most elements' outer s, or in no orbital, as between the atoms. Most metals' empty p shells aren't projected on, so their neighbours' counts and shares take in part of that weight.", "The empty d shell of Ba is projected on for the shares, and not for the counts.", "The d shell of Ba is wide enough to take in part of the neighbours' states, so its weight in the filled states can be too high.", "These states are calculated without spin–orbit coupling, which would split Ba 5p, Hg 5d and Tl 6p.", "The remaining notes are on the crystal's structure and ground state.", "In our tests on ten oxides and oxychlorides of divalent Cu, the gap in r²SCAN with a U missed measured ones by 0.4 eV on average, and was from 1.0 too narrow to 0.4 too wide.", "r²SCAN+U can choose the wrong magnetic order, or give one to a crystal that really has none.", "Where Cu is beyond divalent, the gap and the moments can be false: r²SCAN with a U gave both to LaCuO₃, whose films are paramagnetic metals (Wang et al., arXiv:2504.07369, 2025)."], "caution": "The crystal's structure or ground state is in some doubt; see the notes after the results.", "values": {"filled_shells": {"Tl 6s": {"electrons_per_atom": 1.0, "centre_eV": -6.74, "lower_mark_eV": -7.2, "upper_mark_eV": -5.1}, "Tl 6p": {"electrons_per_atom": 0.7, "centre_eV": -4.29, "lower_mark_eV": -6.4, "upper_mark_eV": -3.0}, "Ba 5p": {"electrons_per_atom": 5.9, "centre_eV": -11.51, "lower_mark_eV": -12.0, "upper_mark_eV": -10.5}, "Cu 3d": {"electrons_per_atom": 9.2, "centre_eV": -3.91, "lower_mark_eV": -5.4, "upper_mark_eV": -1.6}, "Hg 5d": {"electrons_per_atom": 9.6, "centre_eV": -7.69, "lower_mark_eV": -8.0, "upper_mark_eV": -6.7}, "O 2p": {"electrons_per_atom": 5.1, "centre_eV": -2.9, "lower_mark_eV": -5.6, "upper_mark_eV": -1.2}}, "shares_within_0.3_eV_of_the_valence_band_top_percent": {"O 2p": 76, "Cu 3d": 19, "the rest": 4}, "shares_within_0.3_eV_of_the_conduction_band_bottom_percent": {"O 2p": 53, "Tl 6s": 16, "Tl 6p": 8, "Cu 3d": 1, "Ba 5d": 1, "the rest": 22}, "shares_of_the_highest_filled_state_percent": {"O 2p": 78, "Cu 3d": 19, "the rest": 3}, "shares_of_the_lowest_empty_state_percent": {"O 2p": 52, "Tl 6s": 18, "Cu 3d": 1, "Tl 6p": 1, "the rest": 27}}, "structure": {"cell": {"a": 3.888, "c": 42.727}, "sites": [["Tl", "4e", 0, 0, 0.2237], ["Ba", "4e", 0, 0, 0.3433], ["Ba", "4e", 0, 0, 0.4315], ["Cu", "4e", 0, 0, 0.1126], ["Hg", "2a", 0, 0, 0], ["O", "4e", 0, 0, 0.0462], ["O", "4e", 0, 0, 0.1773], ["O", "4e", 0, 0, 0.2712], ["O", "8g", 0, 0.5, 0.1125]], "relaxed_in": "r²SCAN+U (U = 3 eV on Cu)", "starting_structure": "a calculated one from the Materials Project"}, "ground_state": {"method": "r²SCAN+U", "program": "our DFT code", "energy_above_hull_meV_per_atom": 1, "magnetic_order": "antiferromagnetic"}, "notes_on_the_results": {"notes": ["Energies are from the valence-band top, and states are counted down to −12 eV, or −17 for Tl 6s, Ba 5p and Hg 5d. A shell may have gaps between its marks, so its centre is a mean and needn't be a level. Weight in a distant band can pull a mark far out, and the centre too.", "The highest energy at which Ba 5p holds most of the states is −11.08 eV, and the next band begins 2.85 eV above that.", "The remaining notes are on the crystal's structure and ground state.", "The electrons with a U may settle in several states, and this is the lowest that a search found in this cell."]}, "run_times": {"this_property": ["Our DFT code, r²SCAN+U single point with density of states, 2 runs (38 atoms, 6×6×6 k-mesh, 10×10×10 k-mesh for the density of states, spin-polarised): 11 to 12 min each on 16 vCPUs (AMD EPYC).", "Of these, the runs added for the analysis of the shells (methods run: r²SCAN+U) used 3.2 vCPU-hours.", "Of these, the runs added for the analysis of the band edges (methods run: r²SCAN+U) used 3.0 vCPU-hours.", "A calculation may also rest on runs that weren't added for it."]}}